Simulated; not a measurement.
{"formula": "Hf2Co2Pd", "space_group": "P4/mbm", "property": "plasma frequency and Fermi velocity", "method": {"name": "r²SCAN", "program": "The DFT code and BoltzTraP2 26.3.1", "known_error": "In our tests on 28 metals, its plasma frequencies missed the measured ones by 13% in the median and were mostly too high, most of all in the magnets Fe and FeSn, at 1.7 and 2.6 times the measured."}, "notes": ["BoltzTraP2 interpolated the bands from 1523 irreducible k-points. The sums over the Fermi surface are at 300 K, without spin–orbit coupling. The plasma frequency is Drude's, unscreened. All electrons are taken to have one mean free path λ, which isn't calculated. Correlations that make electrons heavier are left out.", "These are the figures of the magnetic order that is given, and can change much with that order.", "The remaining notes are on the crystal's structure and ground state.", "r²SCAN puts the magnetic metals Cr, Fe and Co too low in energy beside many of their compounds, so one that has been made can seem unstable, most of all where that element is among its competing phases.", "r²SCAN can give a metal moments that are too large, or that the real one lacks, and can choose the wrong order."], "caution": "The crystal's structure or ground state is in some doubt; see the notes after the results.", "values": {"plasma_frequency_eV": 2.62, "rms_fermi_velocity_1e5_m_per_s": 2.7, "resistivity_times_mean_free_path_1e-16_ohm_m2": 20.8, "lowest_plasma_frequency_eV": 2.44, "highest_plasma_frequency_eV": 2.71, "resistivity_times_mean_free_path_along_best_axis_1e-16_ohm_m2": 19.8, "resistivity_times_mean_free_path_along_worst_axis_1e-16_ohm_m2": 23.1}, "structure": {"cell": {"a": 6.956, "c": 3.221}, "sites": [["Hf", "4g", 0.1786, 0.6786, 0], ["Co", "4h", 0.3809, 0.8809, 0.5], ["Pd", "2b", 0, 0, 0.5]], "relaxed_in": "r²SCAN", "starting_structure": "a calculated one from the Alexandria database"}, "ground_state": {"method": "r²SCAN", "program": "dft", "energy_above_hull_meV_per_atom": 125, "magnetic_order": "antiferromagnetic", "kind_of_order_is_decided_in_this_method": false}, "notes_on_the_results": {"notes": ["The plasma frequency is 2.71 eV in the ab plane and 2.44 along c, with a root mean square of 2.62. On their own k-mesh, these sums have 0.56 states per eV and atom at the Fermi level.", "The resistivity times λ is 19.8 × 10⁻¹⁶ Ω m² in the ab plane and 23.1 along c, with a harmonic mean of 20.8.", "The remaining notes are on the crystal's structure and ground state.", "The magnetic order is undecided, since the lowest states are too close to rank with confidence."]}, "run_times": {"this_property": ["r²SCAN single point with band energies, 10 runs (10 atoms, 550 k-points, spin-polarised): from 17 s (bands at 84 k-points) to 84 s (bands at 320 k-points) on 16 vCPUs, summing to 7.4 min.", "BoltzTraP2, band interpolation and Boltzmann transport, 4 runs (10 atoms): from 3 s (14 bands, 84 irreducible k-points) to 14 s (16 bands, 1,523 irreducible k-points) on 4 vCPUs (Intel Xeon), summing to 29 s.", "Together these used 2.0 vCPU-hours."]}}